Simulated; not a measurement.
{"formula": "MgAl2Te2Se2", "space_group": "P1", "property": "orbital make-up of the electronic states", "method": {"name": "r²SCAN+rVV10, with Löwdin's projections of the states", "program": "our DFT code", "known_error": "In our tests on 61 crystals, our DFT code and VASP agreed within 0.05 eV on a centre and 1 point on a share nine times in ten, but another choice of orbitals often changes a share by 10 to 60% of itself, and typically moves a centre by 0.1 eV, or by 0.3 for an early metal's d and 0.7 for a metal's p."}, "notes": ["Our DFT code projects the states on free atoms' orbitals, made orthogonal by Löwdin's method, and our own script averages over energy, so counts and shares are approximate.", "A shell's centre is the mean energy of the middle 80% of its filled states, over all its element's atoms, and its marks are the means around their 10% and 90% points. Its count includes its share of the bonds, so a formally empty shell has one too.", "Energies are from the valence-band top, and states are counted down to −17 eV. A shell may have gaps between its marks, so its centre is a mean and needn't be a level. Weight in a distant band can pull a mark far out, and the centre too.", "The shares of the highest filled and the lowest empty state are means over any states that are degenerate with them. Those within 0.3 eV can differ, since a flatter band nearby can outweigh that state.", "The rest of the states lies in shells that aren't named, such as most elements' outer s, or in no orbital, as between the atoms. Most metals' empty p shells aren't projected on, so their neighbours' counts and shares take in part of that weight.", "These states are calculated without spin–orbit coupling, which would split Se 4p and Te 5p.", "The remaining notes are on the crystal's structure and ground state.", "The gap in r²SCAN+rVV10 is typically 20 to 30% too narrow, by our tests."], "values": {"filled_shells": {"Al 3p": {"electrons_per_atom": 1.8, "centre_eV": null, "lower_mark_eV": null, "upper_mark_eV": -1.4}, "Te 5s": {"electrons_per_atom": 1.7, "centre_eV": -10.45, "lower_mark_eV": -10.8, "upper_mark_eV": -6.8}, "Te 5p": {"electrons_per_atom": 4.6, "centre_eV": -1.74, "lower_mark_eV": -4.2, "upper_mark_eV": -0.3}, "Se 4p": {"electrons_per_atom": 4.8, "centre_eV": -2.45, "lower_mark_eV": -4.8, "upper_mark_eV": -0.8}}, "shares_within_0.3_eV_of_the_valence_band_top_percent": {"Te 5p": 73, "Se 4p": 17, "Al 3p": 4, "Te 5s": 2, "the rest": 4}, "shares_within_0.3_eV_of_the_conduction_band_bottom_percent": {"Al 3p": 48, "Te 5p": 6, "Se 4p": 6, "Te 5s": 4, "the rest": 36}, "shares_of_the_highest_filled_state_percent": {"Te 5p": 79, "Se 4p": 13, "Al 3p": 3, "Te 5s": 1, "the rest": 3}, "shares_of_the_lowest_empty_state_percent": {"Al 3p": 47, "Te 5p": 6, "Te 5s": 5, "Se 4p": 5, "the rest": 37}}, "structure": {"cell": {"a": 5.94, "b": 6.008, "c": 6.936, "alpha": 114.33, "beta": 114.49, "gamma": 90.23}, "sites": [["Mg", "1a", 0, 0, 0], ["Al", "1a", 0.2729, 0.7729, 0.4965], ["Al", "1a", 0.4985, 0.5416, 0.9941], ["Te", "1a", 0.1174, 0.1567, 0.7205], ["Te", "1a", 0.8696, 0.4176, 0.2728], ["Se", "1a", 0.3982, 0.8901, 0.2565], ["Se", "1a", 0.6092, 0.6337, 0.7338]], "relaxed_in": "r²SCAN+rVV10", "starting_structure": "a calculated one from the Open Quantum Materials Database"}, "ground_state": {"method": "r²SCAN+rVV10", "program": "our DFT code", "energy_above_hull_meV_per_atom": 15, "magnetic_order": "none"}, "notes_on_the_results": {"notes": ["Part of Al 3p lies far down, among the s bands, which pull its lower mark down to −12.2 eV, and can pull its centre too, which comes out at −4.97 eV, so neither is given as a value."]}, "run_times": {"this_property": ["Our DFT code, r²SCAN+rVV10 single point with density of states (7 atoms, 5×5×5 k-mesh, 1,210-point k-mesh for the density of states): 57 s on 16 vCPUs (AMD EPYC)."]}}